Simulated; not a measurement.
{"formula": "Sr3ZnPtO6", "space_group": "R-3c", "property": "vacancy", "of": {"defect": "O vacancy", "charge": 0}, "method": {"name": "r²SCAN supercell, relaxed in a fixed cell", "program": "dft", "known_error": "In 25 pure metals the vacancy's energy was 0.3 eV from the measured one on average and up to 1.1 eV off, and O's in twelve oxides 0.8 eV and up to 1.9; no alloy or metallic compound was checked, and of magnetic compounds only two oxides, whose O vacancies were 0.3 and 0.9 eV too high."}, "notes": ["It is in a supercell of 88 atoms that repeats every 11.2 Å.", "In the compound the chemical potential of O is at most its element's, and wherever it is lower, the vacancy costs less by as much.", "Only the neutral defect was calculated, though in a crystal with a gap a charged one may cost less.", "The values leave out spin–orbit coupling.", "The remaining notes are on the crystal's structure and ground state.", "In our tests on compounds of Rh, Ir, Pd, Pt or Au with oxygen or a halogen, the gap in r²SCAN was typically 30 to 50% narrower than HSE06's, which may itself be too wide."], "caution": "Some of these results are doubtful; see the notes after them.", "values": {"formation_energy_with_its_atom_put_in_its_element_eV": 3.26, "the_same_with_no_atom_moved_eV": 4.38, "element_as": "O₂ molecules", "change_of_net_moment_muB": 0.0}, "structure": {"cell": {"a": 9.602, "c": 11.245}, "sites": [["Sr", "18e", 0.3644, 0, 0.25], ["Zn", "6a", 0, 0, 0.25], ["Pt", "6b", 0, 0, 0], ["O", "36f", 0.0202, 0.1727, 0.3861]], "relaxed_in": "r²SCAN", "starting_structure": "a measured one from the Crystallography Open Database"}, "ground_state": {"method": "r²SCAN", "program": "dft", "energy_above_hull_meV_per_atom": 0, "magnetic_order": "none"}, "notes_on_the_results": {"notes": ["Relaxing moves the nearest atoms: 1 Pt by 0.32 Å inwards; 1 Zn by 0.17 Å outwards.", "The crystal's gap in r²SCAN is 3.09 eV, and the vacancy leaves no level deep in it, and no free electrons or holes. Its filled levels lie up to about 0.2 eV above the valence band, so any electrons that it frees lie there or lower.", "One Sr lies 6.5 Å away, about as far as the supercell reaches, yet its bond to one O, which is 4.1 Å from the defect, goes from 2.47 to 2.36 Å. So the distortion may be that of the defect and its copies together, and a lone one's may differ. A learned potential (PET-OMat) gave DFT its first guess, and found no other low minimum by pushing the atoms around this vacancy. From the undistorted crystal, DFT reached the same energy."]}, "run_times": {"this_property": ["The learned potential PET-OMat, relaxations of a supercell with a vacancy (87 atoms, 1 defect position): 55 s on 16 vCPUs (Intel Xeon).", "r²SCAN relaxation in a fixed cell, 3 runs (4 k-points): from 29 s (87 atoms, 6 steps) to 34 s (87 atoms, 9 steps) on 16 vCPUs (AMD EPYC), summing to 92 s.", "r²SCAN single point, 6 runs (87 atoms): from 16 s (4 k-points) to 86 s (3×3×3 k-mesh) on 16 vCPUs (AMD EPYC), summing to 3.6 min.", "r²SCAN single point, 2 runs (22 atoms): 8 s (16 k-points) and 13 s (108 k-points) on 4 vCPUs (AMD EPYC).", "Together these used 99 vCPU-minutes.", "Its runs, timed or not, include those on the perfect crystal, but not any shared ones behind its element's energy."]}}